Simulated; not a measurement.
{"formula": "SrZn2N2", "space_group": "P-3m1", "property": "spin–orbit splittings at the band edges", "method": {"name": "r²SCAN with spin–orbit coupling", "program": "dft", "known_error": "In our tests on 11 semiconductors with no atom heavier than tellurium, r²SCAN's split-off energies were typically 5% under the measured ones (in Carrier and Wei, arXiv:cond-mat/0403409), while its gaps are usually too narrow, and its spin splittings have had only one test against measurement (Sakano et al., arXiv:1205.3005)."}, "notes": ["The bands, and so the gap, were made self-consistent with spin–orbit coupling, with no atom moved.", "The crystal has an inversion, which with time reversal keeps every level twofold, so no band's spins are split."], "caution": "The crystal's structure or ground state is in some doubt; see the notes after the results.", "values": {"r²SCAN_gap_without_the_coupling_eV": 0.94, "r²SCAN_gap_with_the_coupling_eV": 0.94, "valence_top_at": "Γ", "conduction_bottom_at": "Γ", "valence_spin_splitting_meV": 0, "valence_spin_splitting_coefficient_α_eV_Å": 0, "conduction_spin_splitting_meV": 0, "conduction_spin_splitting_coefficient_α_eV_Å": 0}, "measured": ["Measured: band gap 1.6 eV (powder)."], "structure": {"cell": {"a": 3.528, "c": 6.224}, "sites": [["Sr", "1a", 0, 0, 0], ["Zn", "2d", "1/3", "2/3", 0.3714], ["N", "2d", "1/3", "2/3", 0.7232]], "relaxed_in": "r²SCAN", "starting_structure": "a calculated one from the Materials Project"}, "ground_state": {"method": "r²SCAN", "program": "dft", "energy_above_hull_meV_per_atom": 0, "magnetic_order": "none"}, "notes_on_the_results": {"notes": ["Without the coupling, the valence edge at Γ has three levels within 149 meV. With it, the second pair of levels there lies 5.3 meV lower than the first, and the third 152 meV lower. The closest fit to one threefold level has a split-off energy of 7.7 meV. That doesn't count as a value, since unrelated levels can fit so small an energy by chance.", "Without the coupling, the conduction edge isn't a threefold level that lies clear of the other bands, so it gets no split-off energy.", "The remaining notes are on the crystal's structure and ground state.", "Learned potentials relaxed some other structures of this formula and put them higher, and DFT didn't calculate them, so one may still be lower.", "At its size, the gap in r²SCAN is typically 20 to 40% too narrow, by our tests, and can be under half the real one."]}, "run_times": {"this_property": ["r²SCAN+SOC single point with band energies (5 atoms, 243 k-points, with a search for the band edges over many further k-points): 5 s on 16 vCPUs (AMD EPYC)."]}}